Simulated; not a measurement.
{"formula": "RbKGeSeS2", "space_group": "C2/m", "property": "Bader charges", "method": {"name": "r²SCAN+rVV10, with Bader's analysis of the density", "program": "our DFT code", "known_error": "In our tests on over 100 crystals, our DFT code's and VASP's mean charges of an element differed by 0.01 e in the median, and by about 0.3 e at most, in perchlorates, where our DFT code's match a calculation with all the electrons."}, "notes": ["Sites are numbered by element in the order of the structure's list, and are given only where an element's atoms differ by 0.05 e or more.", "A Bader charge is not an oxidation state: in a salt it's usually smaller, and in an alloy it also counts how the atoms share the space.", "Our own script averages the atoms' charges, and gives any maximum of the density on a bond between two like atoms of a non-metal or metalloid to those atoms.", "The remaining notes are on the crystal's structure and ground state.", "The gap in r²SCAN+rVV10 is typically 20 to 30% too narrow, by our tests."], "values": {"mean_charges_e": {"Rb": 0.83, "K": 0.83, "Ge": 1.3, "Se": -0.93, "S": -1.01}, "charges_of_unlike_sites_e": {"S1": -0.95, "S2": -1.07}, "mean_basin_volumes_Å3": {"Rb": 29.0, "K": 21.9, "Ge": 14.0, "Se": 42.3, "S": 35.3}}, "structure": {"cell": {"a": 13.35, "b": 6.808, "c": 9.718, "beta": 126.37}, "sites": [["Rb", "4i", 0.207, 0, 0.8313], ["K", "4i", 0.4206, 0, 0.6338], ["Ge", "4i", 0.1224, 0, 0.1874], ["Se", "4i", 0.1136, 0, 0.4159], ["S", "4g", 0, 0.2473, 0], ["S", "4i", 0.3026, 0, 0.2361]], "relaxed_in": "r²SCAN+rVV10", "starting_structure": "a calculated one from the Open Quantum Materials Database"}, "ground_state": {"method": "r²SCAN+rVV10", "program": "our DFT code", "energy_above_hull_meV_per_atom": 0, "magnetic_order": "none"}, "run_times": {"this_property": ["Our DFT code, r²SCAN+rVV10 single point with Bader charges (12 atoms, 120 k-points): 17 s on 16 vCPUs (Intel Xeon)."]}}